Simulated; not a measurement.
{"formula": "Ba2GdTaO6", "space_group": "C2/m", "property": "magnetocrystalline anisotropy and orbital moments", "method": {"name": "r²SCAN with spin–orbit coupling, in the projected form, by second variation, and then self-consistently", "program": "dft", "known_error": "On insulators of Gd and Eu in our tests, the results that passed our checks missed the measured anisotropy by up to 0.4 meV for each such atom. r²SCAN has no unique form for spins that can tilt. On 60 random magnets with small cells, in the DFT code but with older PAW data and coarser k-meshes, the spin–orbit part in its multicollinear form, which we trust less, differed from the projected form's by a median of 21%, and had the other sign for 6."}, "notes": ["These values belong to the calculated collinear order, which may well not be the real one, and another order would have others.", "A half-filled f shell has next to no orbital moment, so its own anisotropy is small. In our tests on gadolinium and on compounds of it and of europium, the results that passed our checks missed the measured anisotropy by up to 0.4 meV for each such atom in insulators, in r²SCAN, and by up to 1.8 in metals, in PBEsol.", "The anisotropy is for 0 K, and includes the dipolar energy. We haven't tested the orbital moments against measurements.", "The remaining notes are on the crystal's structure and ground state.", "In a wide-gap oxide of Ti, V, Nb, Ta, Mo or W, the gap in r²SCAN is typically 0 to 15% below the measured edge of absorption, by our tests.", "With spin–orbit coupling a gap in r²SCAN is usually too narrow, so it needn't be nearer the real one than the gap without.", "r²SCAN can choose the wrong magnetic order, or give one to a crystal that really has none."], "caution": "Some of these results are doubtful; see the notes after them.", "values": {"anisotropy_constant_MJ_per_m3": 0.007, "anisotropy_energy_meV_per_magnetic_atom": 0.0067, "easy_axis": "[1 0 0.57]", "hard_axis": "b", "direction_is_clear_of_the_known_error": false, "spin_magnetisation_T": 0.53, "orbital_moments_μB": {"spins along [1 0 0.57]": {"Gd": 0.016}, "spins along [0.18 0 1]": {"Gd": 0.016}}}, "structure": {"cell": {"a": 10.399, "b": 6.007, "c": 6.037, "beta": 125.36}, "sites": [["Ba", "4i", 0.2495, 0, 0.7474], ["Gd", "2a", 0, 0, 0], ["Ta", "2d", 0, 0.5, 0.5], ["O", "4i", 0.267, 0, 0.2195], ["O", "8j", 0.0247, 0.2656, 0.2924]], "relaxed_in": "r²SCAN", "starting_structure": "a calculated one from the Open Quantum Materials Database"}, "ground_state": {"method": "r²SCAN", "program": "dft", "energy_above_hull_meV_per_atom": 0, "magnetic_order": "ferromagnetic", "kind_of_order_is_decided_in_this_method": false}, "notes_on_the_results": {"notes": ["Spin–orbit coupling is added to the collinear state by second variation, and then self-consistently. In r²SCAN the spin moments within atomic spheres are Gd 6.84 μB. Without spin–orbit coupling, and on a rough k-mesh, the gap is about 3.9 eV. With the coupling, the narrowest in the self-consistent runs is 3.78 eV.", "The easiest direction comes out as [1 0 0.57]. Spins along [0.18 0 1] cost 0.0067 meV per magnetic atom more, and along b, the hardest, 0.0228. The barrier between the first two is K = 0.0070 MJ/m³, to within about 0.0002 from the k-points and their smearing. K is less than semilocal functionals can miss by for half-filled f shells, so which direction is easier isn't settled.", "In meV per magnetic atom, the energy along [0.18 0 1] less that along [1 0 0.57] is made of +0.0072 from spin–orbit coupling in second variation, −0.0006 from making it self-consistent and +0.0001 from the dipolar fields between the atoms (without a sample's shape). Half the change in each element's spin–orbit energy is Ba −0.0022, Gd +0.0071, Ta +0.0014, O +0.0004. That splits what two elements cause together equally between them, and would add up to the first part if second order were exact.", "Orbital moments are means over a site's atoms, projected on orthogonalised (Löwdin) atomic orbitals, in second variation, and positive where parallel to the atom's spin.", "The anisotropy field 2|K|/M would be 0.0330 T and the hardness 0.18, but no field, magnetic hardness or energy product is given as a value, since K's sign isn't settled.", "The dipolar part is summed over the spin density of the run without spin–orbit coupling. It leaves out each atom's field on itself, taking an atom to be all the points that lie nearest to it. With touching spheres as the atoms, it would be +0.0003 meV per magnetic atom, in place of +0.0001.", "In its projected form, r²SCAN sees the spin density only along the direction that is being tested, so a tilt of the spins away from that direction has no exchange field.", "The finest k-mesh has 512 points, with a smearing of 0.05 eV. The directions are compared by their free energies at that smearing. The PAW data and the cutoff, of 594 eV, are the defaults of the DFT code.", "The remaining notes are on the crystal's structure and ground state.", "The magnetic order is undecided, since the lowest states are too close to rank with confidence.", "The gap depends on the order: in r²SCAN and on the same k-points, another state, with opposed spins and no net moment, has a gap that is 0.21 eV wider."]}, "run_times": {"this_property": ["r²SCAN single point (10 atoms, 4×4×4 k-mesh, spin-polarised): 11 s on 8 vCPUs (Intel Xeon).", "NumPy and SciPy, dipolar sum over the spin density: 4 s on 8 vCPUs (Intel Xeon).", "r²SCAN single point with force-theorem magnetic anisotropy, continued from the converged state (10 atoms, 4×4×4 k-mesh, 8×8×8 k-mesh for the non-self-consistent bands, spin-polarised): 86 s on 8 vCPUs (Intel Xeon).", "r²SCAN+SOC single point, 4 runs (10 atoms, 8×8×8 k-mesh, non-collinear): 2.1 to 2.3 min each on 8 vCPUs (Intel Xeon), summing to 8.8 min.", "Together these used 84 vCPU-minutes."]}}